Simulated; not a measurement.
{"formula": "TlAlO2", "space_group": "Fd-3m", "property": "electronic permittivity and Born charges", "method": {"name": "HSE06 perturbation theory, with the ions held, on the structure from r²SCAN", "program": "dft", "known_error": "In our tests of HSE06 on 19 crystals without moments, the electronic permittivity was typically 2% from the measured one, and at worst 35% too low."}, "notes": ["The indices and the reflectance, at normal incidence, hold well below the gap and above the vibrations, and the polarisability is by Clausius and Mossotti's relation.", "Tensors have x along a and y in the plane of a and b, and a Born tensor is that of the atom at its site's listed position, with a row for each direction of the field.", "The values leave out spin–orbit coupling.", "The remaining notes are on the crystal's structure and ground state.", "A real form can lie above another if it is made at high pressure or temperature. DFT can also misrank two forms, as r²SCAN puts rutile above anatase, and hcp Co above bcc.", "The gap in r²SCAN is typically 20 to 30% too narrow, by our tests.", "With spin–orbit coupling a gap in r²SCAN is usually too narrow, so it needn't be nearer the real one than the gap without."], "caution": "Some of these results are doubtful; see the notes after them.", "values": {"electronic_permittivity": 4.52, "refractive_index": 2.13, "principal_refractive_indices": [2.127, 2.127, 2.127], "birefringence": 0.0, "reflectance_below_the_gap": 0.13, "electronic_polarisability_Å3_per_formula_unit": 8.24, "electronic_permittivity_tensor": [[4.52, 0, 0], [0, 4.52, 0], [0, 0, 4.52]], "born_charges_e": [{"site": "Tl", "mean": 2.01}, {"site": "Al", "mean": 2.58}, {"site": "O", "mean": -2.3, "tensor": [[-2.3, -0.2, -0.2], [-0.2, -2.3, -0.2], [-0.2, -0.2, -2.3]]}]}, "structure": {"origin_choice": 2, "cell": {"a": 7.997}, "sites": [["Tl", "8a", 0.125, 0.125, 0.125], ["Al", "8b", 0.375, 0.375, 0.375], ["O", "16d", 0.5, 0.5, 0.5]], "relaxed_in": "r²SCAN", "starting_structure": "a measured one from the Crystallography Open Database"}, "ground_state": {"method": "r²SCAN", "program": "dft", "energy_above_hull_meV_per_atom": 58, "magnetic_order": "none"}, "notes_on_the_results": {"notes": ["Those differ slightly, which adds to the error of any difference between the runs, and can by itself fail a check.", "The field's k-mesh was a little too coarse. So HSE06's response is corrected by two thirds of the change that r²SCAN shows from that mesh to a converged one, since HSE06's electronic permittivity changed by about that share in our tests. Uncorrected, the mean electronic permittivity is 4.47.", "The structure's stability wasn't tested in HSE06. In r²SCAN a vibration at Γ is imaginary, at 169i cm⁻¹.", "The remaining notes are on the crystal's structure and ground state.", "Its volume ends 7% larger than in the measured structure from which it began, which is beyond the usual error.", "The crystal's relaxation began in space group R-3m with 8 atoms in the primitive cell, and ended within 0.03 Å of the higher symmetry of space group Fd-3m.", "The crystal lies 58 meV per atom above another structure of this formula, one from Alexandria in space group R32."]}, "run_times": {"this_property": ["HSE06 single point (8 atoms, 50 k-points): 9 s on 16 vCPUs (AMD EPYC).", "HSE06 DFPT permittivity and Born charges with their ground state (8 atoms, 50 k-points): 2.8 min on 16 vCPUs (AMD EPYC).", "r²SCAN DFPT permittivity and Born charges with their ground state (8 atoms, 50 k-points): 35 s on 4 vCPUs (AMD EPYC).", "r²SCAN DFPT permittivity and Born charges with their ground state (8 atoms, 5×5×5 k-mesh, further k-points of its own for the field's response): 5 s on 16 vCPUs (AMD EPYC).", "Together these used 50 vCPU-minutes."]}}